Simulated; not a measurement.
{"step": "Ti(HBr)(NH2)* → Ti(NH2)* + HBr*", "face": "TiN(100)", "about": "Part of a network of reactions for the thermal atomic layer deposition of TiN on itself. The slab was cut from the crystal at rev-vdW-DF2's lattice (a = 4.230 Å), and is 6.4 Å thick, with its lowest 50% of atoms held and N and Ti outermost. In rev-vdW-DF2 it had the lowest surface energy of 6 endings with the film's own formula, of 6 low-index faces that aren't polar, each in its smallest cell. In rev-vdW-DF2's tests of this slab with Cl, CO and an adatom, a finer k-mesh than the energies' moved an energy of adsorption by up to 0.03 eV (1.4%), a wider cell (where the site was the same) by 0.010 eV (0.5%), and more held layers by 0.12 eV (6.2%), where the percentages are of those energies' mean size. Its low work function can bring the program's warning of density in the vacuum, but 7.5 Å more vacuum moved the energies of NH₃, NH₂ and Br by under 0.001 eV (0.1% of their binding). Vibrations are taken on a rigid slab, so by the reduced mass the stretch of a bond to one of its N, other than H's, can be a quarter or more too low.", "method": "Plane-wave PAW DFT in our DFT code. rev-vdW-DF2 made the structures and vibrations, from starts that learned potentials proposed, and r²SCAN+rVV10, optB88-vdW and RPBE are single points on those structures. optB88-vdW is close kin to rev-vdW-DF2, so their agreement shows little, and RPBE has no dispersion, so it binds large fragments too weakly. A star marks what is adsorbed. Each fragment is alone in its cell on a clean face, where a film that grows is crowded and rough. Energies are electronic, with no zero-point energy unless they say so. The slab is Ti48N48, with its lowest 48 atoms held, in a cell of 1.07 nm² by 25 Å, with a dipole correction. Its k-mesh is 2×2 shifted for structures and 3×3 for energies, which are extrapolated from a Gaussian smearing of 0.2 eV. Each energy had a search for lower electronic states. rev-vdW-DF2's also tested for a magnet, and the other methods have spin only where it found one. Wavenumbers are with the slab held still, so by the reduced mass the stretch of a bond to one of its atoms is too low, by up to about half where that atom is much the lighter. Reactants and products are each at their lowest found, and apart, from runs that aren't among those timed here. Atoms count as bonded within 1.22 times the sum of their covalent radii plus 0.1 Å, and hollows of different stacking aren't told apart.", "search": "The learned potential PET-MAD began 18 scans and 40 guesses with the bonds half made, and refined the lowest, which it also tried at 24 other places. Another learned potential climbed from 32 copies of the lowest tops. DFT tried 5 of the lowest paths, and a lower one may exist. Moves between sites and conformers are taken to be faster than the step. One calculator jumped between all these structures, which is the likely cause of any warning on its trajectory's energy.", "known_errors": ["Against 15 barriers of small molecules on Ru, Rh, Ir and NiAl, derived from measurements (three are those of functionals that match molecular beams, one of them RPBE), the mean absolute error was 0.41 eV (46% of the mean size) in rev-vdW-DF2, 0.50 (55%) in r²SCAN+rVV10, 0.35 (39%) in optB88-vdW and 0.16 (18%) in RPBE. On average rev-vdW-DF2 put the 7 from the gas 0.56 eV (77%) too low, the 5 splittings on the surface 0.29 eV (31%) too low and the 3 recombinations 0.28 eV (22%) too high. In rev-vdW-DF2, 29 differences between them of over 0.2 eV (0.87 on average) were 58% off, and 86% had the right sign. So rev-vdW-DF2 missed our pass mark (0.2 eV and 25%, with differences under 50% off and 85% right in sign). RPBE met it. Trends between faces are barely tested. No measured case had a halogen, a precursor or a large ligand, or was on Mo or a silicide.", "In all 26 whole reactions that were checked against tabulated enthalpies (of metal halides, carbonyls and RuO₄), all four methods put the way from the gaseous precursor to the film too far uphill, by a mean 1.6 to 1.9 eV a molecule (47% to 57% of the mean size). Their spread doesn't show this error, and how it's shared among the steps is unknown.", "A random 162 steps were searched again on PET-MAD alone, about three times as hard and from another seed. In rev-vdW-DF2 its top was over 0.1 eV lower (about 14% of a typical barrier) in 24, and that much higher in 11. Only 10 of the lower ones were converged saddles that lead to the products, and those were at most 0.5 eV lower.", "As a test of the program alone, VASP made r²SCAN+rVV10 single points on the same structures for 1099 steps of smaller fragments without spin. Its barriers differed from our DFT code's by a mean 0.004 eV (0.6% of their mean size), and by at most 0.03."], "outcome": "The top is a saddle that was converged on DFT's forces, with a negative curvature along its mode. DFT relaxations from its two sides gave the structures before and after it. Those could stop at 0.05 eV/Å, so either may be a shelf and no true minimum.", "top_above_the_reactants_eV": {"rev-vdW-DF2": 0.48, "r²SCAN+rVV10": 0.54, "optB88-vdW": 0.49, "RPBE": 0.46, "range": "0.08 eV, 16% of their mean size (0.06 eV without RPBE)"}, "rates": {"about": "By transition-state theory, at kT/h over the highest in free energy of the top and the two sides, with no tunnelling, diffusion or count of equivalent paths. Where two fragments meet, a constant is per site, and is to be multiplied by both coverages. The adsorbate's atoms vibrate harmonically on a rigid slab, with imaginary modes and those under 50 cm⁻¹ raised to that, which understates the entropy of what is loosely bound.", "°C": [200, 300, 400], "forward": {"rev-vdW-DF2_zero_point_change_to_the_top_eV": 0.05, "rev-vdW-DF2_prefactor_over_the_top_at_300_°C_per_s": "3.3e+12", "log10_rate_constant_per_s": {"rev-vdW-DF2": [6.8, 7.8, 8.5], "r²SCAN+rVV10": [6.2, 7.3, 8.1], "optB88-vdW": [6.8, 7.8, 8.5], "RPBE": [7.1, 8.0, 8.7], "range": [0.9, 0.7, 0.6], "range_without_RPBE": [0.6, 0.5, 0.4]}}}, "in_rev-vdW-DF2": {"apart": {"Ti(HBr)(NH2)*": "Ti to 1 N and 4 Ti; N to 1 Ti", "Ti(NH2)*": "Ti to 1 N and 4 Ti; N to 1 Ti"}, "along_the_path": {"before": {"eV_against_the_top_on_the_structures_mesh": -0.39, "parting_Ti1–Br2_Å": 2.52, "bonded": "Ti to 1 N and 4 Ti; N to 1 Ti"}, "top": {"eV_against_the_top_on_the_structures_mesh": 0.0, "parting_Ti1–Br2_Å": 3.61, "bonded": "Ti to 1 N and 4 Ti; N to 1 Ti"}, "after": {"eV_against_the_top_on_the_structures_mesh": -0.03, "parting_Ti1–Br2_Å": 4.24, "bonded": "Ti to 1 N and 4 Ti; Br to 1 Ti; N to 1 Ti"}}, "at_the_top": {"bonds_to_the_slab_Å": {"Ti1–N(s)": [1.89], "Ti1–Ti(s)": [2.73, 2.92, 2.98, 3.2], "N4–Ti(s)": [2.25]}, "own_bonds_Å": {"Br2–H3": 1.48, "Ti1–N4": 2.01, "N4–H5": 1.03, "N4–H6": 1.02}, "bader_charge_e": 0.15, "bader_charges_e": {"Ti1": 0.93, "Br2": -0.23, "H3": 0.06, "N4": -1.29, "H5": 0.33, "H6": 0.34}, "work_function_eV": {"clean": 3.17, "with_it": 3.01}, "d_band_centre_of_the_bonded_atoms_when_clean_eV": 0.79, "moment_of_the_cell_μB": 0.93, "largest_move_of_a_slab_atom_Å": 0.15, "wavenumbers_cm-1": "34i 30 56 93 119 150 242 278 285 323 461 520 579 584 1452 2030 3317 3414", "structure_Å": "Ti1 0.00 0.00 1.86; Br2 -0.91 -3.32 2.96; H3 -1.53 -4.22 3.96; N4 1.85 0.72 2.22; H5 2.51 0.05 2.62; H6 2.04 1.64 2.61; Ti(s) -2.23 -0.08 -0.11; Ti(s) -0.50 2.47 -0.10; Ti(s) 2.09 0.76 -0.02; Ti(s) 0.39 -1.85 -0.10; N(s) -0.07 0.30 0.00"}}, "notes": ["HBr* has no energy, as it relaxed to Br* + H*."], "doubts": ["Some of these results are doubtful; see the notes after them."], "notes_on_the_results": {"doubts": ["No minimum was found for HBr on this face, so the barrier leaves out the products. With HBr as a gas they lie 0.83 eV above the reactants in rev-vdW-DF2, and 0.35 eV above this top, so freeing it takes at least that much more."]}, "run_times": ["a search for a fragment's poses with the learned potential PET-MAD (102 atoms): 385 s on 16 vCPUs (AMD EPYC).", "a search for a step's saddles with the learned potential PET-MAD (102 atoms): 1,290 s on 16 vCPUs (AMD EPYC).", "rev-vdW-DF2 search for a saddle and its ends in our DFT code, with the learned potential PET-MAD choosing the steps, 2 runs (102 atoms): 1,452 to 1,905 s each on 16 vCPUs (AMD EPYC, Intel Xeon).", "rev-vdW-DF2 relaxation of a slab in our DFT code (96 atoms): 72 s on 16 vCPUs (Intel Xeon).", "rev-vdW-DF2 single point on a slab in our DFT code, with a search for lower electronic states, 2 runs (96 atoms): 53 to 339 s each on 16 vCPUs (AMD EPYC, Intel Xeon).", "r²SCAN+rVV10 single point on a slab in our DFT code, with a search for lower electronic states (96 atoms): 141 s on 16 vCPUs (AMD EPYC).", "optB88-vdW single point on a slab in our DFT code, with a search for lower electronic states (96 atoms): 53 s on 16 vCPUs (AMD EPYC).", "RPBE single point on a slab in our DFT code, with a search for lower electronic states (96 atoms): 125 s on 16 vCPUs (Intel Xeon).", "searches for saddles and their ends with a learned potential, and not DFT (102 atoms): 43 s on one shared H100.", "rev-vdW-DF2 single point on a slab in our DFT code, with a search for lower electronic states (102 atoms): 368 s on 32 vCPUs (Intel Xeon).", "r²SCAN+rVV10 single point on a slab in our DFT code, with a search for lower electronic states (102 atoms): 724 s on 32 vCPUs (Intel Xeon).", "optB88-vdW single point on a slab in our DFT code, with a search for lower electronic states (102 atoms): 711 s on 32 vCPUs (Intel Xeon).", "RPBE single point on a slab in our DFT code, with a search for lower electronic states (102 atoms): 177 s on 32 vCPUs (AMD EPYC).", "rev-vdW-DF2 force constants of an adsorbate by finite differences in our DFT code (102 atoms): 1,232 s on 16 vCPUs (Intel Xeon)."]}